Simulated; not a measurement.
{"formula": "Ca2AgRh3O8", "space_group": "R3m", "property": "magnetic ground state among collinear orders", "method": {"name": "r²SCAN", "program": "dft", "known_error": "On insulators without a U in our tests, it told rightly whether a magnet has a net moment or is an antiferromagnet in 124 of 135, missed measured ordered moments by 0.4 μB on average, and gave an order to 9 of 22 that really have none. Its competing phases and elements may have used one too. Put on one zero, their energies agreed within 0.13 meV per atom in nine of ten, but about one magnetic run in fifty ended in another state."}, "notes": ["The moments are spins alone, and a site's is that within a sphere whose radius is about 0.4 of its atom's shortest bond. That holds only a third to three quarters of a 4d or 5d ion's spin.", "A label such as O3 counts that element's sites, in the structure's order."], "caution": "Some of these results are doubtful; see the notes after them.", "values": {"magnetic_order": "antiferromagnetic", "kind_of_order_is_decided_in_this_method": true, "net_moment_μB_per_formula_unit": 0.0, "site_moments_μB": {"Ag": [0.04, -0.04], "Rh": [0.31, -0.31, 0.17, -0.17], "O3": [0.14, -0.14, 0.06, -0.06], "O4": [0.05, -0.05]}, "list_of_orders": [{"order": "the ground state's order (spins opposed in 2/3 of the Rh–Rh pairs at 3.12 Å, none at 3.14 Å, 1/3 at 5.61 Å and 1/3 at 6.42 Å)", "energy_meV_per_magnetic_atom": -4.5}, {"order": "spins opposed in 2/3 of the Rh–Rh pairs at 3.12 Å, none at 3.14 Å, 2/3 at 5.61 Å and 2/3 at 6.42 Å", "energy_meV_per_magnetic_atom": -4.5}, {"order": "spins opposed in all of the Rh–Rh pairs at 6.42 Å (0.2 μB on only 1/3 of the Rh)", "energy_meV_per_magnetic_atom": -2.0}, {"order": "parallel spins on Rh (0.2 μB on only 1/3 of the Rh)", "energy_meV_per_magnetic_atom": -1.8}, {"order": "no moments", "energy_meV_per_magnetic_atom": 0}]}, "structure": {"cell": {"a": 6.262, "c": 15.953}, "sites": [["Ag", "3a", 0, 0, 0], ["Ca", "3a", 0, 0, 0.2499], ["Ca", "3a", 0, 0, 0.6308], ["Rh", "9b", 0.1672, 0.8328, 0.4618], ["O", "3a", 0, 0, 0.3968], ["O", "3a", 0, 0, 0.8591], ["O", "9b", 0.1495, 0.8505, 0.7327], ["O", "9b", 0.1855, 0.8145, 0.1951]], "relaxed_in": "r²SCAN", "starting_structure": "a calculated one from the Alexandria database"}, "ground_state": {"method": "r²SCAN", "program": "dft", "energy_above_hull_meV_per_atom": 69}, "notes_on_the_results": {"notes": ["By their coarse meshes of k-points, the list's energies can be several meV off.", "Spins are opposed in 2/3 of the Rh–Rh pairs at 3.12 Å and in none at 3.14 Å. The spins form (101) layers 2.6 Å apart, two up and two down.", "This is the lowest state found from ten collinear starts. The list's distances and energies, per Rh, are from rougher runs with fewer k-points, on the structure relaxed from parallel spins. With the two compared states relaxed and with the full k-points, this state lies 3.1 meV per Rh below the state whose large Rh spins are parallel.", "In its magnetic order, a distortion shifts atoms by up to 0.01 Å, which is averaged out in the structure that is given.", "Without a U, the gap in r²SCAN of a compound with moments on an open d shell can be several times too narrow.", "The ground state leaves out spin–orbit coupling, which is strong on Rh, and can change or remove the moments, and with them the order and any gap."]}}